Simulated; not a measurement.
{"formula": "BiVO2(SeO3)2", "space_group": "P2_1/c", "property": "relaxed structure and ground state", "method": {"name": "revPBE+D3", "program": "dft", "in_general": "The crystal is relaxed with density functional theory in a plane-wave PAW code, using revPBE+D3, with spin. That is revPBE, a GGA functional, with the D3(BJ) correction for dispersion forces. DFT starts from a learned potential's guess (PET-MAD or PET-OMat) where that lies near the starting structure, and from the starting structure too where the guess goes far. A few collinear magnetic orders are tried wherever a moment survives, and the relaxation keeps the starting symmetry unless such an order lowers it. All this is at 0 K, for perfectly ordered crystals, without zero-point energy, spin–orbit coupling or a Hubbard U.", "caveats": ["Spin–orbit coupling, which is left out, may narrow this gap. In our tests on 266 insulators with bismuth, pooled over methods from PBE and r²SCAN to hybrids and G₀W₀, it took 0.45 eV off the gap in the median, and up to 1.7."]}, "structure": {"cell": {"a": 6.803, "b": 7.194, "c": 27.315, "beta": 89.76}, "sites": [["Bi", "4e", 0.0758, 0.2316, 0.2883], ["Bi", "4e", 0.3711, 0.7303, 0.3153], ["V", "4e", 0.3563, 0.0391, 0.5559], ["V", "4e", 0.3824, 0.522, 0.5579], ["Se", "4e", 0.0343, 0.2497, 0.426], ["Se", "4e", 0.1139, 0.2301, 0.1688], ["Se", "4e", 0.2118, 0.7489, 0.9545], ["Se", "4e", 0.4531, 0.734, 0.1783], ["O", "4e", 0.0212, 0.5958, 0.8021], ["O", "4e", 0.0294, 0.5607, 0.3021], ["O", "4e", 0.039, 0.7368, 0.1335], ["O", "4e", 0.0916, 0.5617, 0.0487], ["O", "4e", 0.0968, 0.5576, 0.5529], ["O", "4e", 0.2016, 0.7427, 0.3931], ["O", "4e", 0.2962, 0.2475, 0.0359], ["O", "4e", 0.3059, 0.2245, 0.2103], ["O", "4e", 0.2971, 0.7304, 0.2286], ["O", "4e", 0.3642, 0.5589, 0.4691], ["O", "4e", 0.368, 0.5563, 0.9654], ["O", "4e", 0.3765, 0.0609, 0.3083], ["O", "4e", 0.3763, 0.0966, 0.8054], ["O", "4e", 0.3805, 0.0675, 0.6148], ["O", "4e", 0.4082, 0.0401, 0.1153], ["O", "4e", 0.4273, 0.7515, 0.5583]], "relaxed_in": "revPBE+D3", "starting_structure": "a measured one from the Crystallography Open Database", "before_relaxation": {"space_group": "P2_1/c", "cell": {"a": 6.782, "b": 7.176, "c": 27.047, "beta": 90.3}, "sites": [["Bi", "4e", 0.0743, 0.2338, 0.289], ["Bi", "4e", 0.3823, 0.7316, 0.3182], ["V", "4e", 0.3599, 0.0396, 0.5529], ["V", "4e", 0.387, 0.5223, 0.5569], ["Se", "4e", 0.0298, 0.249, 0.4252], ["Se", "4e", 0.1079, 0.2353, 0.1683], ["Se", "4e", 0.2087, 0.7496, 0.9566], ["Se", "4e", 0.4562, 0.7366, 0.1801], ["O", "4e", 0.0179, 0.5936, 0.8022], ["O", "4e", 0.0274, 0.5639, 0.3044], ["O", "4e", 0.0385, 0.7354, 0.1347], ["O", "4e", 0.0947, 0.5642, 0.0505], ["O", "4e", 0.1004, 0.5615, 0.5552], ["O", "4e", 0.209, 0.747, 0.3954], ["O", "4e", 0.2946, 0.2479, 0.0342], ["O", "4e", 0.3042, 0.2288, 0.2076], ["O", "4e", 0.3075, 0.7336, 0.2304], ["O", "4e", 0.3613, 0.5626, 0.4719], ["O", "4e", 0.3646, 0.5622, 0.9705], ["O", "4e", 0.3732, 0.0655, 0.3074], ["O", "4e", 0.3741, 0.0946, 0.8054], ["O", "4e", 0.3984, 0.0696, 0.612], ["O", "4e", 0.4186, 0.0487, 0.114], ["O", "4e", 0.4385, 0.7485, 0.5601]]}}, "values": {"volume_Å3_per_atom": 13.92, "density_g_per_cm3": 5.42, "formation_energy_eV_per_atom": -1.259, "band_gap_eV": 2.38, "least_direct_gap_eV": 2.54, "magnetic_order": "none"}, "measured": ["The calculation began from the structure of COD 4315916 (Li et al., Inorganic Chemistry, 2010, doi:10.1021/ic100462r)."], "notes_on_the_results": {"notes": ["Relaxed BiVO₂(SeO₃)₂: space group P2_1/c, 96 atoms in the primitive cell, 13.92 Å³ per atom, 5.42 g/cm³", "Neighbours: Bi1 and Bi2 have 9 O at 2.27 to 2.94 Å. V1 and V2 have 6 O (2 at 1.63 to 1.68, 3 at 1.95 to 2.13 and 1 at 2.44 to 2.57 Å, the nearest two 103 to 104° apart) [VO₆ octahedron, uneven bonds, angles 73 to 104°]. Se1, Se2, Se3 and Se4 have 3 O at 1.68 to 1.78 Å [SeO₃ trigonal pyramid]. O1 has 1 Se at 1.74 Å and 3 Bi (1 at 2.41, 1 at 2.71 and 1 at 2.84 Å). O2 has 1 Se at 1.75 Å and 3 Bi (1 at 2.42, 1 at 2.65 and 1 at 2.85 Å). O3 and O6 have 1 Se at 1.68 to 1.70 Å and 1 Bi at 2.27 to 2.41 Å (Se–O–Bi 143 to 149°). O4 and O5 have 1 Se at 1.74 to 1.75 Å and 1 V at 1.95 to 1.96 Å (Se–O–V 126 to 134°). O7 and O16 have 2 V (1 at 1.68 and 1 at 2.11 to 2.13 Å) (133 to 156° apart). O8 has 1 Se at 1.73 Å and 2 Bi at 2.30 and 2.64 Å. O9, O12 and O13 have 1 Se at 1.73 to 1.74 Å and 2 Bi at 2.37 to 2.58 Å. O10 and O11 have 1 Se at 1.77 to 1.78 Å and 2 V (1 at 1.96 and 1 at 2.44 to 2.57 Å). O14 and O15 have 1 V at 1.63 to 1.64 Å and 1 Bi at 2.78 to 2.94 Å (V–O–Bi 140 to 148°). The shortest V–V distance is 3.48 Å.", "The strongest bonds, judged by their lengths, form a three-dimensional network, which would be layers without the V–O bonds of 2.44 Å or more.", "DFT ends in this structure both from the starting structure and from a learned potential's guess.", "Formation energy: −1.259 eV per atom, from rhombohedral Bi (space group R-3m), bcc V (space group Im-3m), trigonal Se (space group P3_121) and O₂ molecules.", "Magnetism: no moments survive from a start with parallel spins.", "Band gap (revPBE+D3): 2.38 eV, indirect, from the zone-boundary point k = (0.5, 0.5, 0) to Γ. The least direct gap is 2.54 eV, at a point near k = (0, 0.26, 0). Spin–orbit coupling, which is left out, may narrow this gap. In our tests on 266 insulators with bismuth, pooled over methods from PBE and r²SCAN to hybrids and G₀W₀, it took 0.45 eV off the gap in the median, and up to 1.7. Here k is in the reciprocal axes of the conventional cell."]}, "run_times": {"this_calculation": ["The learned potential PET-OMat, first guess at the structure, which DFT may not use (96 atoms): 28 s on 4 vCPUs (Intel Xeon).", "revPBE+D3 single point, 3 runs (96 atoms): from 38 s (32 k-points) to 50 s (12 k-points, spin-polarised) on 16 vCPUs (AMD EPYC), summing to 2.2 min.", "revPBE+D3 relaxation, 2 runs (96 atoms, 10 steps): 91 s (12 k-points) and 2.6 min (9 k-points) on 16 vCPUs.", "revPBE+D3 single point with band energies, 2 runs (96 atoms, 12 k-points): 56 s (bands at 28 k-points) and 86 s (bands at 32 k-points) on 16 vCPUs.", "s-dftd3, D3 dispersion energies at several volumes (96 atoms): 2 s on 4 vCPUs (AMD EPYC).", "Together these used 2.4 vCPU-hours."]}}